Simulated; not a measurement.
{"formula": "MgCu4Sb", "space_group": "F-43m", "property": "Mössbauer parameters", "of": {"nucleus": "121Sb"}, "method": {"name": "r²SCAN", "program": "dft", "known_error": "In our tests its isomer shifts missed 16 measured ones by 0.5 mm/s on average, and its quadrupole couplings missed 83 measured ones of various elements, three of them Sb's, by 10% in the median."}, "notes": ["The parameters are for atoms at rest. Velocities are for the γ ray of 37.13 keV.", "The isomer shift is against InSb, from the density at the nucleus by a straight line that is fitted to the measured shifts of 16 sites. In our tests that line put InSb itself at +0.47 mm/s, and not at zero. How well it ranks similar crystals hasn't been tested.", "The values leave out spin–orbit coupling."], "values": {"sites": {"Sb": {"isomer_shift_mm_per_s": -1.16, "quadrupole_coupling_mm_per_s": 0}}}, "structure": {"cell": {"a": 7.053}, "sites": [["Mg", "4a", 0, 0, 0], ["Cu", "16e", 0.6257, 0.6257, 0.6257], ["Sb", "4c", 0.25, 0.25, 0.25]], "relaxed_in": "r²SCAN", "starting_structure": "a calculated one from the Alexandria database"}, "ground_state": {"method": "r²SCAN", "program": "dft", "energy_above_hull_meV_per_atom": 122, "magnetic_order": "none"}, "notes_on_the_results": {"notes": ["By Löwdin's projections, Sb's valence shell holds 1.82 s and 4.06 p electrons. These counts move charge from anions to cations, so they compare only between sites with like neighbours, and to about 0.03 electron. In a few test crystals an s electron was worth about −19 mm/s of shift, and a p electron +1."]}, "run_times": {"this_property": ["r²SCAN single point with electric field gradients, 2 runs (6 atoms): 32 s (13×13×13 k-mesh) and 35 s (17×17×17 k-mesh) on 4 vCPUs (Intel Xeon).", "r²SCAN single point (6 atoms, 1,024 k-points): 24 s on 4 vCPUs (Intel Xeon).", "Together these used 6.1 vCPU-minutes."]}}